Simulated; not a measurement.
{"formula": "Rb3CoO3", "space_group": "P6_3/m", "property": "band gap", "method": {"name": "HSE06, without phonons or spin–orbit coupling", "program": "dft", "known_error": "In our tests on 44 magnetic insulators of 3d metals, HSE06 missed the measured gap, mostly an edge of absorption, by 0.7 eV on average, and was usually too wide."}, "notes": ["Excitations within a partly filled d shell can absorb light far below this gap.", "The remaining notes are on the crystal's structure and ground state.", "r²SCAN+U can choose the wrong magnetic order, or give one to a crystal that really has none."], "structure": {"cell": {"a": 8.023, "c": 5.77}, "sites": [["Rb", "6h", 0.3675, 0.0973, 0.25], ["Co", "2c", "1/3", "2/3", 0.25], ["O", "6h", 0.1277, 0.6944, 0.25]], "relaxed_in": "r²SCAN+U (U = 2.3 eV on Co)", "starting_structure": "a calculated one, made by putting other elements into a structure from the Materials Project or the Crystallography Open Database and relaxing it with the learned potential PET-OMat"}, "values": {"band_gap_eV": 3.21, "gap_type": "direct", "valence_top_at": "Γ", "conduction_bottom_at": "Γ", "least_direct_gap_eV": 3.21, "sizes_of_the_largest_moments_within_atomic_spheres_μB": {"Co": 2.72, "O": 0.32}}, "ground_state": {"method": "r²SCAN+U", "program": "dft", "energy_above_hull_meV_per_atom": 0, "band_gap_eV": 2.15, "magnetic_order": "ferromagnetic"}, "notes_on_the_results": {"notes": ["Both edges belong to the majority spin."]}, "run_times": {"this_property": ["HSE06 single point with band energies (14 atoms, 36 k-points, bands at 3 k-points, spin-polarised): 73 s on 16 vCPUs (Intel Xeon)."]}}